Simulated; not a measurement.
{"formula": "Nb2BN", "space_group": "Cmcm", "property": "shifts of the vibrations at Γ with pressure", "method": {"name": "harmonic modes at Γ, from force constants by perturbation theory in r²SCAN, in cells with 2% less and more volume, with the shape and atoms relaxed", "program": "The DFT code, with our own scripts for the modes and their slopes", "known_error": "In our only test on a metal, Sb, the slope was nearly twice the measured one, while in 14 insulators without moments, half of 62 measured slopes, all under 10 cm⁻¹ per GPa, were met within 0.4."}, "notes": ["A Grüneisen parameter is −d ln ν/d ln V, and a slope is that times the frequency over the bulk modulus, both at zero pressure and 0 K.", "In our tests, two codes' Grüneisen parameters differed by up to 0.15 for lines above 170 cm⁻¹, and mostly by up to 0.4 for those from 90 to 150, and none under 90 was compared. For a line near 90 cm⁻¹ that pressure softens fast, they were −5.9 and −4.4.", "In our tests on 20 non-magnetic metals in r²SCAN, 1.5 times the k-points along each axis changed the highest line's Grüneisen parameter by 3% or less in 18, and by 10 and 14% in the other two.", "The k-points can move a metal's low modes far: in our tests a denser mesh raised one by half in one metal, and made a large imaginary one real in another."], "caution": "Some of these results are doubtful; see the notes after them.", "structure": {"cell": {"a": 3.166, "b": 17.91, "c": 3.115}, "sites": [["Nb", "4c", 0, 0.073, 0.25], ["Nb", "4c", 0, 0.3187, 0.25], ["B", "4c", 0, 0.4728, 0.25], ["N", "4c", 0, 0.1944, 0.25]], "relaxed_in": "r²SCAN", "starting_structure": "a calculated one from the Open Quantum Materials Database"}, "values": {"highest_mode_slope_cm-1_per_GPa": 3.4, "highest_mode_gruneisen_parameter": 1.41, "least_gruneisen_parameter_of_modes_from_50_cm-1": 1.0, "modes": [{"frequency_cm-1": 148, "symmetry": "B3g", "allowed_in": "Raman", "gruneisen_parameter": 1.0, "slope_cm-1_per_GPa": 0.5, "kinetic_energy_and_motion": "Nb 93%"}, {"frequency_cm-1": 150, "symmetry": "B1g", "allowed_in": "Raman", "gruneisen_parameter": 1.0, "slope_cm-1_per_GPa": 0.5, "kinetic_energy_and_motion": "Nb 93%"}, {"frequency_cm-1": 156, "symmetry": "B1u", "allowed_in": "infrared", "gruneisen_parameter": 1.2, "slope_cm-1_per_GPa": 0.6, "kinetic_energy_and_motion": "Nb 88%"}, {"frequency_cm-1": 157, "symmetry": "B3u", "allowed_in": "infrared", "gruneisen_parameter": 1.2, "slope_cm-1_per_GPa": 0.6, "kinetic_energy_and_motion": "Nb 88%"}, {"frequency_cm-1": 205, "symmetry": "Ag", "allowed_in": "Raman", "gruneisen_parameter": 2.15, "slope_cm-1_per_GPa": 1.5, "kinetic_energy_and_motion": "Nb 100%"}, {"frequency_cm-1": 230, "symmetry": "B3g", "allowed_in": "Raman", "gruneisen_parameter": 1.46, "slope_cm-1_per_GPa": 1.1, "kinetic_energy_and_motion": "Nb 99%"}, {"frequency_cm-1": 233, "symmetry": "B1g", "allowed_in": "Raman", "gruneisen_parameter": 1.55, "slope_cm-1_per_GPa": 1.2, "kinetic_energy_and_motion": "Nb 99%"}, {"frequency_cm-1": 241, "symmetry": "B2u", "allowed_in": "infrared", "gruneisen_parameter": 2.09, "slope_cm-1_per_GPa": 1.7, "kinetic_energy_and_motion": "Nb 95%"}, {"frequency_cm-1": 296, "symmetry": "Ag", "allowed_in": "Raman", "gruneisen_parameter": 1.52, "slope_cm-1_per_GPa": 1.5, "kinetic_energy_and_motion": "Nb 97%"}, {"frequency_cm-1": 381, "symmetry": "B3u", "allowed_in": "infrared", "gruneisen_parameter": 3.02, "slope_cm-1_per_GPa": 3.9, "kinetic_energy_and_motion": "N 86%"}, {"frequency_cm-1": 394, "symmetry": "B1u", "allowed_in": "infrared", "gruneisen_parameter": 2.74, "slope_cm-1_per_GPa": 3.6, "kinetic_energy_and_motion": "N 87%"}, {"frequency_cm-1": 430, "symmetry": "B1g", "allowed_in": "Raman", "gruneisen_parameter": 2.51, "slope_cm-1_per_GPa": 3.6, "kinetic_energy_and_motion": "N 93%"}, {"frequency_cm-1": 443, "symmetry": "B3g", "allowed_in": "Raman", "gruneisen_parameter": 2.31, "slope_cm-1_per_GPa": 3.4, "kinetic_energy_and_motion": "N 94%"}, {"frequency_cm-1": 481, "symmetry": "B2u", "allowed_in": "infrared", "gruneisen_parameter": 1.62, "slope_cm-1_per_GPa": 2.6, "kinetic_energy_and_motion": "B 89%"}, {"frequency_cm-1": 513, "symmetry": "B1u", "allowed_in": "infrared", "gruneisen_parameter": 1.52, "slope_cm-1_per_GPa": 2.6, "kinetic_energy_and_motion": "B 90%"}, {"frequency_cm-1": 572, "symmetry": "Ag", "allowed_in": "Raman", "gruneisen_parameter": 1.58, "slope_cm-1_per_GPa": 3.0, "kinetic_energy_and_motion": "N 54%, B 43%"}, {"frequency_cm-1": 591, "symmetry": "B1g", "allowed_in": "Raman", "gruneisen_parameter": 1.4, "slope_cm-1_per_GPa": 2.8, "kinetic_energy_and_motion": "B 99%"}, {"frequency_cm-1": 592, "symmetry": "B2u", "allowed_in": "infrared", "gruneisen_parameter": 1.81, "slope_cm-1_per_GPa": 3.6, "kinetic_energy_and_motion": "N 93%"}, {"frequency_cm-1": 599, "symmetry": "B3u", "allowed_in": "infrared", "gruneisen_parameter": 1.55, "slope_cm-1_per_GPa": 3.1, "kinetic_energy_and_motion": "B 90%"}, {"frequency_cm-1": 601, "symmetry": "Ag", "allowed_in": "Raman", "gruneisen_parameter": 1.56, "slope_cm-1_per_GPa": 3.1, "kinetic_energy_and_motion": "B 57%, N 43%"}, {"frequency_cm-1": 709, "symmetry": "B3g", "allowed_in": "Raman", "gruneisen_parameter": 1.41, "slope_cm-1_per_GPa": 3.4, "kinetic_energy_and_motion": "B 98%; stretches B–B"}], "bulk_modulus_GPa": 298, "percent_change_of_axes_for_1_percent_of_volume": {"a": 0.34, "b": 0.34, "c": 0.31}}, "ground_state": {"method": "r²SCAN", "program": "dft", "energy_above_hull_meV_per_atom": 33, "magnetic_order": "none"}, "notes_on_the_results": {"notes": ["If it's really a metal, free electrons largely hide the infrared lines.", "A separate calculation of its harmonic spectrum, by frozen waves, found no imaginary mode at its own wavevectors."]}, "run_times": {"this_property": ["r²SCAN relaxation in a fixed cell, 6 runs (8 atoms, 1,056 k-points): from 10 s (3 steps) to 17 s (5 steps) on 16 vCPUs (AMD EPYC), summing to 78 s.", "r²SCAN DFPT Γ-point phonons with their ground state, 3 runs (8 atoms, 1,056 k-points): 7.7 to 8.2 min each on 16 vCPUs (AMD EPYC), summing to 24 min.", "Together these used 6.7 vCPU-hours."]}}